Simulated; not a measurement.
{"formula": "NH4FePO4·H2O", "space_group": "Pc", "property": "band gap and magnetic moments under pressure", "method": {"name": "r²SCAN+U+rVV10 (U = 2.5 eV on Fe), from cells of slightly less and more volume with the shape and atoms relaxed, at 0 K", "program": "dft", "known_error": "In our tests of r²SCAN on nine mostly stiff crystals without moments, the gap's dE/d ln V was on average 1.0 eV from the measured one and its dE/dP 7 meV per GPa, though a soft crystal's error per GPa can be many times that, and those tests say nothing of a magnet's slopes."}, "notes": ["Its molecules, chains or layers are only weakly bound to one another, so the modulus, and any slope per GPa, is rough.", "The remaining notes are on the crystal's structure and ground state.", "In our tests on oxides, the gap in r²SCAN with a U missed measured ones by 0.5 eV on average, and was about as often too wide as too narrow.", "r²SCAN+U+rVV10 can choose the wrong magnetic order, or give one to a crystal that really has none.", "With a U, an order of the d orbitals can distort a crystal far more than it really does."], "structure": {"cell": {"a": 4.783, "b": 8.753, "c": 7.186, "beta": 128.32}, "sites": [["N", "2a", 0, 0.0298, 0], ["H", "2a", 0.1129, 0.1113, 0.1294], ["H", "2a", 0.1993, 0.0323, 0.5151], ["H", "2a", 0.3421, 0.2915, 0.8522], ["H", "2a", 0.5227, 0.3069, 0.1232], ["H", "2a", 0.8352, 0.0808, 0.8338], ["H", "2a", 0.8423, 0.0421, 0.5157], ["Fe", "2a", 0.8782, 0.4777, 0.0147], ["P", "2a", 0.4434, 0.3018, 0.513], ["O", "2a", 0.1393, 0.3256, 0.5245], ["O", "2a", 0.3616, 0.3711, 0.2849], ["O", "2a", 0.5257, 0.1306, 0.5294], ["O", "2a", 0.5702, 0.2847, 0.0113], ["O", "2a", 0.7869, 0.3891, 0.7205]], "relaxed_in": "r²SCAN+U+rVV10 (U = 2.5 eV on Fe)", "starting_structure": "a calculated one from the Materials Project"}, "values": {"gap_slope_with_pressure_meV_per_GPa": 73.6, "gap_slope_with_log_volume_eV": -3.86, "least_direct_gap_slope_with_log_volume_eV": -3.89, "log_moment_slope_with_log_volume": 0.02, "hydrostatic_bulk_modulus_GPa": 52.5}, "ground_state": {"method": "r²SCAN+U+rVV10", "program": "dft", "energy_above_hull_meV_per_atom": 0, "band_gap_eV": 3.34, "magnetic_order": "antiferromagnetic"}, "notes_on_the_results": {"notes": ["With 2% less and more volume (steps of 0.02 in ln V), and the shape and atoms relaxed, in the same magnetic order, the pressure changes by +1.08 and −1.02 GPa, which is a bulk modulus of 52.5 GPa. Each 1% of volume changes a by 0.34%, b by 0.53% and c by 0.13%, and the angles too.", "The r²SCAN+U+rVV10 gap changes by +76 meV when squeezed and by −79 meV when stretched, so dE/d ln V is −3.86 eV and dE/dP is 73.6 meV per GPa.", "The least direct gap changes by +77 meV when squeezed and by −79 meV when stretched, so its dE/d ln V is −3.89 eV and its dE/dP is 74.0 meV per GPa.", "The integral of the spin density's size, which is 0.28 μB per atom, changes by −0.04% when squeezed and by +0.04% when stretched, so d ln m/d ln V is 0.02.", "The remaining notes are on the crystal's structure and ground state.", "The crystal's relaxation began in space group Pmn2_1 with 28 atoms in the primitive cell, and didn't keep that symmetry."]}, "run_times": {"this_property": ["r²SCAN+U+rVV10 relaxation in a fixed cell, 9 runs (56 atoms, 90 k-points, spin-polarised): from 1.7 min (2 steps) to 7.3 min (7 steps) on 16 vCPUs (AMD EPYC), summing to 31 min.", "r²SCAN+U+rVV10 single point with band energies, 3 runs (56 atoms, 90 k-points, bands at 53 k-points, spin-polarised): 84 s to 2.1 min each on 16 vCPUs (AMD EPYC), summing to 5.1 min.", "Together these used 9.7 vCPU-hours."]}}